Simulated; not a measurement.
{"material": "ScAl₃ on ZnO(000-1)", "family": "contacts to zinc oxide and gallium oxide", "design": {"semiconductor": "ZnO", "face": "(000-1)", "contact": "ScAl3"}, "name": "ScAl₃ on ZnO(000-1)", "semiconductor": "ZnO", "semiconductor_face": "(000-1)", "contact": "ScAl3", "contact_structure": "Cu₃Au type", "contact_space_group": "Pm-3m", "spin": "none, so any magnetic order is left out", "terminating_element": null, "segregated_element": null, "method": "Periodic cells of alternating semiconductor and contact, each with two interfaces and its own orientation of the contact, which takes the strain. The learned potential PET-MAD chose each cell's endings and arrangement. Our DFT code then relaxed all but the semiconductor's middle in r²SCAN (PAW, 480 eV). A barrier joins r²SCAN's Fermi level to the bulk's HSE06 band edges through the electrostatic potential in that middle, with spin–orbit coupling in the valence edge. It is the named face's, and the interface energy is the mean of that face's and the opposite one's. The interface energy is against the bulk semiconductor and the strained contact, whose strain energy is the learned potential's, at the chemical potentials given, which are in the middle of any range that is left free, and against the pure element for any added atoms. That with no reservoir has each cell at the potentials that favour it least, of those that the two crystals allow. A relaxation has settled once its forces are under 0.12 eV/Å and the next step promises under 0.03 eV, or once they are under 0.35 eV/Å and two steps have gained under 0.03 eV.", "check_against_measurements": {"summary": "This method failed its comparison with measurements on such contacts. Against published electron barriers of 28 contacts on ZnO and β-Ga₂O₃, it was 0.57 eV off (root mean square), and 0.28 eV too low on average. The difference between two contacts was 0.75 eV off, which is worse than the 0.25 eV of predicting none, as it makes barriers vary with the metal far more than measured ones do. Compounds and interface energies are unchecked. That comparison came before the search was made to favour stoichiometric faces, and a rerun of most of its cases was still worse than predicting none. The calculated gaps of ZnO and β-Ga₂O₃ are only 2.50 and 4.19 eV, against a measured 3.35 (as quoted in Allen's thesis, University of Canterbury, 2008) and 4.88 (as quoted by Mock et al., Physical Review B 96, 245205, 2017), so hole barriers are probably too low. So these values are this method's, and aren't known to be a real contact's.", "properties": {}}, "notes": ["on this polar face the barrier is rough, as the potential's slope in the semiconductor's middle is followed in a straight line to the face", "every interface is clean and at 0 K; the search lets the outer 3 to 4 Å of each crystal mix, which for a reactive metal can take up most or all of the contact, as that may be only 11 Å thick", "the search is short and can miss the lowest arrangement, and the barriers have no image lowering or band bending", "the k-mesh is shifted to leave out the zone's centre, so states at a band's very edge aren't sampled; a negative barrier means that the Fermi level lies in the band, and its size is rough", "VASP supplied the band edges' small steps from the k-mesh to the true extrema, and the spin–orbit shift", "in choosing the cells, any more or less O than a stoichiometric face has was priced at whichever end of the semiconductor's range of chemical potentials favours it least", "the search could add or remove outer atoms, so the element that meets the contact needn't be the one that usually ends this face"], "caution": "Some of these results are doubtful; see the notes after them.", "electron_barrier_eV": -0.4, "hole_barrier_eV": 2.89, "hse06_band_gap_eV": 2.5, "interface_energy_J_per_m2": -4.75, "interface_energy_with_no_reservoir_J_per_m2": -1.96, "values_are": "means over the cells", "cells_without_a_result": 0, "barrier_standard_error_eV": 0.27, "barrier_standard_error_is": "from the 0.27 eV by which such a contact's cells usually scatter", "chemical_potentials_against_the_elements_eV": {"Zn": -1.64, "O": -1.64, "Sc": -0.98, "Al": -0.33}, "cells": [{"contact_face": "(111)", "contact_strains_percent": [-2.9, -2.9], "area_angstrom2": 27.3, "formula": "Al15O31Sc8Zn27", "electron_barrier_eV": -0.4, "hole_barrier_eV": 2.89, "interface_energy_J_per_m2": -4.75, "rough_electron_barrier_at_the_opposite_face_eV": -0.38, "depth_of_the_deepest_atom_whose_bonding_differs_from_the_bulks_angstrom": 5.3, "k_mesh": [6, 6, 1], "largest_force_eV_per_angstrom": 0.097, "relaxation_settled": true, "thickest_mixed_layer_angstrom": 3.7, "contact_atoms": 23, "contact_atoms_over_3.6_angstrom_from_the_semiconductors": 10, "structure_from_the_learned_potential": {"lattice_angstrom": [[4.858, 2.805, 0.0], [-4.858, 2.805, 0.0], [-0.06, -1.153, 40.543]], "species": ["Al", "Al", "Al", "Sc", "Sc", "Sc", "O", "O", "O", "O", "Al", "Sc", "O", "O", "O", "Zn", "Zn", "Zn", "O", "Zn", "O", "Zn", "Zn", "Zn", "Zn", "Zn", "O", "O", "O", "Zn", "Zn", "Zn", "O", "O", "O", "Zn", "Zn", "Zn", "O", "O", "O", "Zn", "Zn", "Zn", "O", "O", "O", "Zn", "Zn", "Zn", "O", "O", "O", "Zn", "Zn", "Zn", "O", "O", "O", "Zn", "Zn", "Al", "O", "O", "O", "Al", "Sc", "O", "Zn", "Sc", "Al", "Al", "Al", "Al", "Al", "Sc", "Al", "Al", "Al", "Sc", "Al"], "cartesian_positions_angstrom": [[0.498, 4.495, -17.81], [2.913, 3.113, -17.628], [0.482, 1.712, -17.621], [-1.965, 3.145, -16.588], [1.244, 3.204, -15.168], [-5.08, 2.931, -15.027], [-0.811, 3.743, -14.873], [-3.06, 2.453, -14.863], [2.898, 3.293, -13.824], [0.339, 1.819, -13.809], [-1.504, 2.352, -13.769], [1.911, 2.022, -12.317], [-1.933, 3.147, -12.261], [2.875, 3.19, -10.918], [0.494, 1.682, -10.844], [-1.423, 2.31, -10.576], [-0.069, 5.383, -10.613], [1.212, 3.349, -9.887], [-1.944, 2.836, -8.649], [1.456, 1.367, -8.066], [-0.171, 0.315, -7.554], [-0.391, 4.118, -8.333], [2.787, 3.813, -7.775], [-1.619, 2.81, -5.334], [0.007, 0.006, -5.568], [1.619, 2.81, -5.724], [1.614, 0.971, -4.951], [-1.628, 0.921, -4.92], [0.028, 3.745, -4.963], [1.619, 0.935, -2.929], [-1.619, 0.935, -2.929], [0.0, 3.74, -2.929], [-1.619, 2.805, -2.296], [0.0, 0.0, -2.296], [1.619, 2.805, -2.296], [-1.619, 2.805, -0.316], [0.0, 0.0, -0.316], [1.619, 2.805, -0.316], [1.619, 0.935, 0.316], [-1.619, 0.935, 0.316], [0.0, 3.74, 0.316], [1.619, 0.935, 2.296], [-1.619, 0.935, 2.296], [0.0, 3.74, 2.296], [-1.619, 2.805, 2.929], [0.0, 0.0, 2.929], [1.619, 2.805, 2.929], [-1.642, 2.812, 4.905], [0.022, 0.005, 4.908], [1.619, 2.778, 4.873], [1.62, 0.957, 5.616], [-1.634, 0.921, 5.506], [0.014, 3.722, 5.519], [3.224, 3.705, 7.441], [0.015, 3.681, 7.451], [1.619, 0.941, 7.602], [-0.022, 5.58, 8.024], [-1.62, 2.744, 8.055], [1.646, 2.862, 8.483], [-0.348, 5.045, 9.894], [-1.233, 2.877, 10.032], [1.71, 3.467, 10.186], [-3.346, 2.432, 10.604], [-1.321, 0.951, 10.614], [1.662, 2.497, 11.708], [3.166, 3.322, 12.356], [-3.292, 3.381, 12.358], [-2.046, 2.058, 13.136], [-0.426, 4.709, 13.846], [-2.036, 2.07, 15.195], [0.412, 0.688, 15.687], [2.763, 2.068, 15.721], [0.436, 3.382, 15.741], [-2.843, 3.442, 17.919], [2.026, 3.485, 17.969], [-0.421, 4.859, 18.237], [-0.444, 2.051, 17.95], [-1.224, 0.628, 20.688], [-1.239, 3.396, 20.599], [1.212, 2.016, 20.275], [-3.613, 2.025, 20.614]]}, "structure_relaxed_in_r2scan": {"lattice_angstrom": [[4.858, 2.805, 0.0], [-4.858, 2.805, 0.0], [0.016, -0.877, 40.531]], "species": ["Al", "Al", "Al", "Sc", "Sc", "Sc", "O", "O", "O", "O", "Al", "Sc", "O", "O", "O", "Zn", "Zn", "Zn", "O", "Zn", "O", "Zn", "Zn", "Zn", "Zn", "Zn", "O", "O", "O", "Zn", "Zn", "Zn", "O", "O", "O", "Zn", "Zn", "Zn", "O", "O", "O", "Zn", "Zn", "Zn", "O", "O", "O", "Zn", "Zn", "Zn", "O", "O", "O", "Zn", "Zn", "Zn", "O", "O", "O", "Zn", "Zn", "Al", "O", "O", "O", "Al", "Sc", "O", "Zn", "Sc", "Al", "Al", "Al", "Al", "Al", "Sc", "Al", "Al", "Al", "Sc", "Al"], "cartesian_positions_angstrom": [[0.465, 4.271, -17.777], [2.874, 2.875, -17.603], [0.46, 1.474, -17.612], [-2.002, 2.91, -16.579], [1.225, 2.944, -15.129], [-5.118, 2.691, -14.996], [-0.839, 3.504, -14.872], [-3.098, 2.214, -14.864], [2.859, 3.061, -13.776], [0.297, 1.58, -13.765], [-1.54, 2.113, -13.777], [1.853, 1.784, -12.224], [-1.978, 2.922, -12.294], [2.835, 2.876, -10.794], [0.462, 1.388, -10.753], [-1.449, 2.019, -10.679], [-0.136, 5.118, -10.327], [1.143, 3.108, -9.73], [-2.043, 2.639, -8.942], [1.432, 1.063, -8.153], [-0.214, 0.056, -7.618], [-0.502, 3.599, -7.877], [2.866, 3.815, -7.749], [-1.612, 2.819, -5.7], [-0.016, 0.004, -5.581], [1.604, 2.811, -5.468], [1.609, 0.934, -4.942], [-1.626, 0.945, -4.909], [0.006, 3.761, -4.899], [1.619, 0.935, -2.929], [-1.619, 0.935, -2.929], [0.0, 3.74, -2.929], [-1.619, 2.805, -2.296], [0.0, 0.0, -2.296], [1.619, 2.805, -2.296], [-1.619, 2.805, -0.316], [0.0, 0.0, -0.316], [1.619, 2.805, -0.316], [1.619, 0.935, 0.316], [-1.619, 0.935, 0.316], [0.0, 3.74, 0.316], [1.619, 0.935, 2.296], [-1.619, 0.935, 2.296], [0.0, 3.74, 2.296], [-1.619, 2.805, 2.929], [0.0, 0.0, 2.929], [1.619, 2.805, 2.929], [-1.643, 2.815, 4.91], [0.022, 0.004, 4.91], [1.616, 2.779, 4.873], [1.616, 0.958, 5.618], [-1.635, 0.92, 5.501], [0.014, 3.723, 5.524], [3.224, 3.706, 7.442], [0.007, 3.695, 7.464], [1.61, 0.949, 7.617], [-0.025, 5.587, 8.032], [-1.627, 2.751, 8.033], [1.643, 2.867, 8.467], [-0.354, 5.018, 9.918], [-1.257, 2.845, 10.016], [1.683, 3.456, 10.183], [-3.343, 2.43, 10.599], [-1.351, 0.922, 10.583], [1.645, 2.48, 11.699], [3.159, 3.285, 12.34], [-3.294, 3.368, 12.376], [-2.055, 2.011, 13.127], [-0.403, 4.719, 13.839], [-2.025, 2.052, 15.167], [0.397, 0.668, 15.715], [2.785, 2.061, 15.708], [0.414, 3.402, 15.767], [-2.835, 3.448, 17.923], [2.034, 3.474, 17.969], [-0.406, 4.858, 18.287], [-0.429, 2.05, 17.975], [-1.175, 0.619, 20.693], [-1.192, 3.402, 20.625], [1.252, 2.018, 20.284], [-3.582, 2.027, 20.604]]}}], "notes_on_the_results": {"notes": ["in cell 1 one or more of the contact's atoms have at least four O neighbours, as in their oxide, which the mixed layer's thickness can miss; the barrier is that of this reacted interface", "in cell 1 the two interfaces together hold much more O than the semiconductor's formula gives, as the search could add and remove atoms; a real contact with less O to draw on could have another barrier", "at electron barriers under 0.37 eV the Fermi level is inside r²SCAN's own conduction band, whose electrons may hold the barrier up", "in its cell the two crystals have mixed, so the interface isn't abrupt: the barrier there is that of the mixed layer found, and not of the contact's own crystal and face, and the interface energy includes the heat of that reaction, as far as this thin cell and short search let it go", "the search could add or remove atoms at the chemical potentials given, as if from a reservoir, and the interface energy includes what that gained; had the two crystals been their only source, with pure elements left over, the same cells would give −1.96 J/m², or less if those elements reacted in turn"]}, "run_times": ["structure search with the learned potential PET-MAD, 2 runs (81 to 135 atoms): 411 to 802 s each on 16 vCPUs (AMD EPYC).", "r²SCAN relaxation in our DFT code (81 atoms): 242 s on 16 vCPUs (Intel Xeon).", "r²SCAN single point in our DFT code (81 atoms): 266 s on 16 vCPUs (Intel Xeon)."]}